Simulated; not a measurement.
{"reaction": "[Pt(H₂O)₄]²⁺ + Br⁻ ⇌ [PtBr(H₂O)₃]⁺ + H₂O", "what": "Binding of Br⁻, to give Pt(II) with 1 × bromide, at a net charge of +1", "ligand": {"name": "bromide", "as_a_neutral_molecule": "HBr", "SMILES_without_its_movable_protons,_and_with_its_donors_numbered": "[Br-:1]"}, "about": "An equilibrium in water at 25 °C and infinite dilution, of the sort that decides what wet etches, cleans and polishes dissolve and keep in solution. A complex here has one central atom, and is given in its lowest form found, with whatever number of bound waters that has. Ions and ligands are crossed to fill series, so many of these species would really precipitate, polymerise or react further, or form too slowly to be seen, and none of that is considered.", "series": ["Binding of Br⁻, to give M(II) with 1 × bromide, at a net charge of +1", "Binding of L, with a charge of −1, to give Pt(II) with 1 × L, at a net charge of +1", "Binding of Br⁻, to give Pt(II) with n × bromide, at a net charge of +2 − n"], "method": {"solvent": "There are two models of the water, both inside a continuum. The fuller one gives each solute 12 explicit outer waters, beyond any that are bound to its centre. The other has no outer waters. The continuum has no hydrogen bonds, and hydrates small or highly charged ions too weakly, so without outer waters a reaction that neutralises charge is often too favourable by many powers of ten.", "structures": "The learned potential OrbMol-v2, with a cheap continuum and corrections from DFT, searched the number of bound waters, the donors, the protons' places, the shape and the conformation. The lowest forms were then relaxed in B3LYP-D4 by PySCF, in C-PCM water with SMD's radii, with def2-SVP on H to F, def2-TZVP on heavier atoms (less the main groups' f functions), and diffuse functions on N, chalcogens and halogens. They were ranked by their free energy in ωB97M-V, the main method, less 8 kJ/mol for each bound water, which is our estimate of its gain from outer waters. The lowest was given outer waters, as were any close second and any likely form with one or two more bound waters, which may last only among outer ones. The lowest of those was then taken, by that method and the potential's vibrations, or by DFT's own where those were in doubt. It's used in every method. The model with no outer waters uses the form from which that cluster was begun, which needn't be its own lowest. Except under its clusters, a species is described below as it is with no outer waters.", "outer_waters": "The learned potential searched about 250 arrangements of the outer waters on that form, and B3LYP-D4 relaxed the whole of the likeliest cluster in which the solute keeps its protons and ligands. Its vibrations are from one-sided differences of DFT's forces, less the potential's estimate of their anharmonic error. A solute X has the chemical potential of X(H₂O)₁₂, less that of (H₂O)₁₂ at a twelfth of the liquid's concentration. One minimum so stands for the liquid's many arrangements. Bound waters may come off as it relaxes, which leaves more than 12 outer ones, and those further ones are subtracted at water's own chemical potential. The solute's conformation isn't searched again among the waters, so it may keep an inner hydrogen bond that they would really open. A free ligand, or an ion with only water's ligands, usually has the mean of two or three independent searches. Any CCSD(T) value with outer waters is ωB97M-V's, plus what CCSD(T) changes in the reaction without them, in which each proton is for this counted as H₃O⁺ less H₂O. There is none if a species has another form among the waters.", "free_energies": "All methods share the terms for nuclear motion: a rigid rotor with B3LYP-D4's unscaled harmonic vibrations, from differences of its forces, with Grimme's free-rotor entropy for modes under about 100 cm⁻¹. Small imaginary wavenumbers, which waters' nearly free turns often give, count as real. The terms include the spin's multiplicity and the symmetry number, which for a complex and its clusters is that of its donors on the nearest ideal polyhedron, halved if it's chiral and its ligand isn't. A linear complex has the whole molecule's, if that is larger. Other forms, conformers and orbital degeneracy aren't counted. Solutes are at 1 mol/L, and water is the pure liquid.", "energies": "Final energies are single points by PySCF, in the def2-TZVPD basis with density fitting, in SMD's continuum of water at 25 °C, with SMD18's radii for Br and I and at least 2 Å for each metal. Elements past Kr have def2's scalar-relativistic core potentials, and there is no other relativity, no spin–orbit coupling and no counterpoise correction. The second continuum is C-PCM, with 1.2 times the van der Waals radii (1.32 Å for H, and at least 2.4 Å for metals) and no surface tensions. The values in a vacuum are on the same structures. There most ions with two or more negative charges don't bind their last electrons, which only the basis holds in. CCSD(T) is a composite estimate of its basis limit in a vacuum, with ωB97M-V's solvation energy added: Hartree–Fock in quadruple zeta, MP2's correlation extrapolated from triple and quadruple zeta (both by PySCF), and Psi4's DLPNO-CCSD(T) less its local MP2 in triple zeta, with its normal cut-offs, but for a tight one on pairs and looser ones on triples. The bases are jun-cc-pV(n+d)Z for H, B to F and Al to Cl, cc-pwCVnZ for the d block, and aug-cc-pwCVnZ less its highest diffuse shell for the heavier p block, with core potentials from Cu on. The d block's outer cores and the heavier p block's d shells are correlated, and other cores are frozen. On 14 small reactions of ours, the local approximation was 0.014 eV (0.6% of their mean size) from canonical CCSD(T) on average, and at most 0.04 eV (3%), and bound every complex a little too weakly. ωB97M-V was repeated in def2-QZVPPD, as a check of the basis. Psi4 repeated ωB97M-V as a second code, with PCMSolver's IEF-PCM on the same spheres, in the median of five tilings. It began from PySCF's orbitals in a small basis, and took from PySCF SMD's surface tensions and any core potentials' integrals.", "water": "With outer waters, a water molecule's chemical potential is the step from (H₂O)₁₂ to (H₂O)₁₃, by the means of about 16 searches of each. Without them, it's that of one molecule in the continuum, at 55.34 mol/L.", "properties": "Charges, spins and Wiberg's bond orders are of ωB97M-V's orbitals in SMD, in intrinsic atomic orbitals that are built on the free atoms' Hartree–Fock orbitals. The frontier levels are that calculation's too, where the lowest empty one is often a diffuse state, and the dipole is about the centre of mass.", "tests": "Of 464 species that were searched again with twice the starts, 13 came out over 14 kJ/mol lower with outer waters, which is 2.5 powers of ten in a constant, and 13 as much higher. The largest fall was 25 kJ/mol. Of 925 searches of outer waters on ions that had several, 1 ended over 25 kJ/mol above their middle one, or the lower of two. Such a stray is left out, but wouldn't be noticed in a complex with a ligand, which nearly always has only one. In 189 reactions with no outer waters, ωB97M-V/def2-QZVPPD was 2.9 kJ/mol from the main method on average (4.2% of their free energies' mean size). In 189 reactions with no outer waters, ωB97M-V by Psi4 was 0.9 kJ/mol from the main method on average (1.3% of their free energies' mean size).", "runs": "The runs below include those on rival forms, whose warnings needn't apply to the forms that are used."}, "results": [{"model": "with 12 outer waters", "equation": "[Pt(H₂O)₄]²⁺ + Br⁻ ⇌ [PtBr(H₂O)₃]⁺ + H₂O", "known_error": "Against 553 binding constants that were measured, or follow from measured constants, ωB97M-V's values with 12 outer waters were 2.5 powers of ten off on average (50% of their mean size), with a mean error of +1.8. The other methods' average misses were: PBE0-D3(BJ) 3.3, r²SCAN-D4 2.9, CCSD(T) 2.5 (on 131). Between like-charged cases that differ only in the ion or the ligand, the 2741 changes were off by 67% of their measured mean size, and 92% of the 1754 of a power of ten or more had the right sign. Within one oxidation state, the 2708 changes were off by 67% of their measured mean size, and 92% of the 1736 of a power of ten or more had the right sign. The check of ωB97M-V, whose marks were 2 powers of ten, 50% and 85%, was missed. For the 270 with a ligand that we class, like this one, as binding by one donor, the mean error was +0.3, with a standard deviation of 1.9. For the 137 with this case's charges, the mean error was +1.3, with a standard deviation of 2.0. For the 9 with this ligand, the mean error was −0.7, with a standard deviation of 1.3. Too few have this ion to give an error for those.", "scatter": "Independent searches of one solute's outer waters scatter by about 6 kJ/mol, which here is a standard deviation of about 1.3 in the value.", "log₁₀ K of binding": {"ωB97M-V": 4.1, "PBE0-D3(BJ)": 5.2, "r²SCAN-D4": 4.2, "CCSD(T)": 6.6}, "agreement": "The 4 methods agree in sign, and span 2.5, or 61% of ωB97M-V's value. They share the structures and the model of the water, whose errors aren't in that spread."}, {"model": "with no outer waters", "equation": "[Pt(H₂O)₄]²⁺ + Br⁻ ⇌ [PtBr(H₂O)₃]⁺ + H₂O", "known_error": "Against 553 binding constants that were measured, or follow from measured constants, ωB97M-V's values with no outer waters were 9.3 powers of ten off on average (185% of their mean size), with a mean error of +9.3. The other methods' average misses were: PBE0-D3(BJ) 10.0, r²SCAN-D4 10.1, LC-ωPBE-D3(BJ) 10.4, CCSD(T) 9.1 (on 188). Between like-charged cases that differ only in the ion or the ligand, the 2741 changes were off by 121% of their measured mean size, and 93% of the 1754 of a power of ten or more had the right sign. Within one oxidation state, the 2708 changes were off by 120% of their measured mean size, and 93% of the 1736 of a power of ten or more had the right sign. The check of ωB97M-V, whose marks were 2 powers of ten, 50% and 85%, was missed. For the 270 with a ligand that we class, like this one, as binding by one donor, the mean error was +6.9, with a standard deviation of 5.1. For the 137 with this case's charges, the mean error was +7.7, with a standard deviation of 4.2. For the 9 with this ligand, the mean error was +8.0, with a standard deviation of 1.6. Too few have this ion to give an error for those.", "log₁₀ K of binding": {"ωB97M-V": 15.7, "PBE0-D3(BJ)": 17.2, "r²SCAN-D4": 17.1, "LC-ωPBE-D3(BJ)": 16.1, "CCSD(T)": 18.1}, "agreement": "The 5 methods agree in sign, and span 2.4, or 15% of ωB97M-V's value. They share the structures and the model of the water, whose errors aren't in that spread.", "in_another_continuum": {"ωB97M-V in C-PCM": 17.2}, "repeats": {"ωB97M-V": 15.66, "ωB97M-V/def2-QZVPPD": 15.78, "ωB97M-V by Psi4": 16.14}}], "free_energy's_parts_kJ_per_mol": {"ωB97M-V energy in a vacuum": -954.2, "ωB97M-V SMD solvation": 875.7, "B3LYP-D4 nuclear motion, with spin and symmetry": -10.9, "total with no outer waters": -89.4, "ωB97M-V change to the model with outer waters": 65.9, "total with 12 outer waters": -23.5}, "species": [{"species": "[Pt(H₂O)₄]²⁺", "spin": "singlet", "spins_tried": ["singlet"], "coordination_number": 4, "shape": "square planar", "bonds_to_the_centre": [{"donor": "H₂O", "B3LYP-D4_lengths_Å": [2.039, 2.04, 2.04, 2.041], "ωB97M-V_bond_orders": [0.38, 0.38, 0.38, 0.38]}], "ωB97M-V_charges_e": {"Pt": 0.98, "H₂O, on average": 0.25}, "most_positive_proton": {"on": "O", "ωB97M-V_charge_e": 0.46, "B3LYP-D4_bond_length_Å": 0.976}, "ωB97M-V_levels_eV": {"highest filled": -10.311, "lowest empty": 0.051}, "ωB97M-V_dipole_D": 0.65, "ωB97M-V_SMD_solvation_energy_kJ_per_mol": -997.2, "CCSD_T1_diagnostic": 0.0139, "B3LYP-D4_zero_point_energy_kJ_per_mol": 272.6, "B3LYP-D4_symmetric_stretch_of_the_bonds_to_the_centre_cm⁻¹": 499, "symmetry_number": 8, "searched": {"relaxations by the learned potential": 264, "constitutions ranked by DFT": 3, "forms that DFT began to relax": 5}, "its_clusters_with_outer_waters": [{"hydrogen_bonds_given_to_the_outer_waters": 8, "hydrogen_bonds_taken_from_them": 1, "ωB97M-V_charge_on_them_e": 0.76, "B3LYP-D4_bonds_to_the_centre_Å": {"H₂O": [2.037, 2.038, 2.044, 2.045]}, "ωB97M-V_chemical_potential_less_that_with_no_outer_waters_kJ_per_mol": -75.3}, {"hydrogen_bonds_given_to_the_outer_waters": 8, "hydrogen_bonds_taken_from_them": 2, "ωB97M-V_charge_on_them_e": 0.74, "B3LYP-D4_bonds_to_the_centre_Å": {"H₂O": [2.038, 2.041, 2.043, 2.046]}, "ωB97M-V_chemical_potential_less_that_with_no_outer_waters_kJ_per_mol": -69.6}, {"hydrogen_bonds_given_to_the_outer_waters": 8, "hydrogen_bonds_taken_from_them": 2, "ωB97M-V_charge_on_them_e": 0.74, "B3LYP-D4_bonds_to_the_centre_Å": {"H₂O": [2.037, 2.042, 2.043, 2.05]}, "ωB97M-V_chemical_potential_less_that_with_no_outer_waters_kJ_per_mol": -62.2}]}, {"species": "Br⁻", "spin": "singlet", "ωB97M-V_most_negative_donor's_charge_e": -1.0, "ωB97M-V_levels_eV": {"highest filled": -8.432, "lowest empty": 1.622}, "ωB97M-V_dipole_D": 0.0, "ωB97M-V_SMD_solvation_energy_kJ_per_mol": -253.0, "CCSD_T1_diagnostic": 0.0053, "B3LYP-D4_zero_point_energy_kJ_per_mol": 0.0, "symmetry_number": 1, "its_clusters_with_outer_waters": [{"hydrogen_bonds_given_to_the_outer_waters": 0, "hydrogen_bonds_taken_from_them": 4, "ωB97M-V_charge_on_them_e": -0.25, "ωB97M-V_chemical_potential_less_that_with_no_outer_waters_kJ_per_mol": -22.8}, {"hydrogen_bonds_given_to_the_outer_waters": 0, "hydrogen_bonds_taken_from_them": 5, "ωB97M-V_charge_on_them_e": -0.27, "ωB97M-V_chemical_potential_less_that_with_no_outer_waters_kJ_per_mol": -19.4}, {"hydrogen_bonds_given_to_the_outer_waters": 0, "hydrogen_bonds_taken_from_them": 4, "ωB97M-V_charge_on_them_e": -0.24, "ωB97M-V_chemical_potential_less_that_with_no_outer_waters_kJ_per_mol": -23.0}]}, {"species": "[PtBr(H₂O)₃]⁺", "spin": "singlet", "spins_tried": ["singlet"], "coordination_number": 4, "shape": "square planar", "opposite_each_other": ["Br and H₂O", "H₂O and H₂O"], "bonds_to_the_centre": [{"donor": "Br", "B3LYP-D4_lengths_Å": [2.427], "ωB97M-V_bond_orders": [0.62]}, {"donor": "H₂O", "B3LYP-D4_lengths_Å": [2.045, 2.045, 2.114], "ωB97M-V_bond_orders": [0.37, 0.37, 0.27]}], "ωB97M-V_charges_e": {"Pt": 0.81, "Br": -0.5, "H₂O, on average": 0.23}, "most_positive_proton": {"on": "O", "ωB97M-V_charge_e": 0.458, "B3LYP-D4_bond_length_Å": 0.976}, "ωB97M-V_levels_eV": {"highest filled": -9.437, "lowest empty": -0.163}, "ωB97M-V_dipole_D": 10.15, "ωB97M-V_SMD_solvation_energy_kJ_per_mol": -343.7, "CCSD_T1_diagnostic": 0.0145, "B3LYP-D4_zero_point_energy_kJ_per_mol": 205.9, "symmetry_number": 2, "searched": {"relaxations by the learned potential": 132, "constitutions ranked by DFT": 3, "forms that DFT began to relax": 7}, "B3LYP-D4_harmonic_wavenumbers_cm⁻¹": "95 123 141 144 173 186 201 214 248 407 472 485 632 663 668 796 818 833 1593 1598 1599 3676 3684 3706 3744 3748 3775", "B3LYP-D4_atoms_Å": "Pt 0.000 0.000 0.000; Br -0.505 2.128 -1.052; O 0.877 0.910 1.607; O -0.861 -1.036 -1.539; O 0.460 -1.874 0.862; H 0.294 0.906 2.389; H 1.112 1.845 1.455; H -1.398 -0.481 -2.135; H -0.198 -1.474 -2.105; H -0.332 -2.307 1.231; H 1.088 -1.801 1.603", "its_clusters_with_outer_waters": [{"hydrogen_bonds_given_to_the_outer_waters": 5, "hydrogen_bonds_taken_from_them": 4, "ωB97M-V_charge_on_them_e": 0.42, "B3LYP-D4_bonds_to_the_centre_Å": {"Br": [2.447], "H₂O": [2.038, 2.054, 2.096]}, "ωB97M-V_chemical_potential_less_that_with_no_outer_waters_kJ_per_mol": -33.9}], "the_first_cluster's_B3LYP-D4_atoms_Å": "Pt 0.000 0.000 0.000; Br 1.462 1.758 -0.873; O -0.252 1.030 1.759; O 0.232 -1.093 -1.705; O -1.321 -1.445 0.747; H -1.181 1.492 1.739; H 0.413 1.727 1.894; H -0.040 -2.043 -1.546; H -0.372 -0.734 -2.438; H -2.249 -1.076 0.613; H -1.184 -1.517 1.738; O -2.588 -1.299 -5.624; H -2.453 -2.256 -5.539; H -2.093 -0.897 -4.867; O -1.314 -0.086 -3.534; H -2.041 0.319 -2.988; H -0.774 0.680 -3.850; O -0.566 -3.522 -0.955; H -1.271 -3.917 -1.492; H -1.026 -3.057 -0.225; O 0.354 1.993 -4.178; H -0.086 2.844 -4.332; H 0.752 2.079 -3.292; O -5.166 -0.498 -5.437; H -4.235 -0.844 -5.495; H -5.723 -1.267 -5.242; O -3.226 1.021 -1.985; H -2.810 1.857 -1.676; H -4.005 1.274 -2.545; O -5.369 1.513 -3.578; H -5.313 2.341 -4.080; H -5.311 0.798 -4.259; O -3.617 -0.232 0.351; H -4.479 -0.668 0.427; H -3.577 0.171 -0.560; O -1.847 3.183 -0.890; H -0.892 3.001 -0.962; H -1.959 4.103 -1.176; O -0.738 -1.327 3.324; H -1.487 -1.299 3.941; H -0.481 -0.394 3.192; O -2.566 2.062 1.550; H -2.419 2.583 0.727; H -3.080 1.278 1.249; O -5.890 1.082 -7.604; H -5.628 0.471 -6.877; H -5.552 0.664 -8.410"}], "run_times": ["a search by a learned potential (OrbMol-v2, with a cheap continuum), with single points by B3LYP-D4 in C-PCM water in PySCF, 2 runs (3 to 13 atoms): 18 to 68 s each on 8 vCPUs (AMD EPYC, Intel Xeon).", "relaxation of the likeliest forms by B3LYP-D4 in C-PCM water, in PySCF, 2 runs (3 to 13 atoms): 17 to 214 s each on 4 vCPUs (AMD EPYC).", "a search by a learned potential (OrbMol-v2, with a cheap continuum), with single points and forces by B3LYP-D4 in C-PCM water in PySCF, 2 runs (13 to 14 atoms): 84 to 95 s each on 8 vCPUs (AMD EPYC).", "vibrations by B3LYP-D4 in C-PCM water, in PySCF, 4 runs (3 to 13 atoms): 5 to 333 s each on 4 vCPUs (AMD EPYC, Intel Xeon).", "def2-TZVPD single points in PySCF, in four functionals in SMD water, and in ωB97M-V also in C-PCM and a vacuum, 9 runs (1 to 13 atoms): 11 to 249 s each on 4 vCPUs (AMD EPYC, Intel Xeon).", "relaxation of the likeliest forms by B3LYP-D4 in C-PCM water, in PySCF, 2 runs (13 to 14 atoms): 69 to 381 s each on 8 vCPUs (AMD EPYC).", "a search of outer waters by a learned potential (OrbMol-v2, with a cheap continuum), 7 runs (37 to 49 atoms): 425 to 909 s each on 32 vCPUs (AMD EPYC, Intel Xeon).", "relaxation with outer waters by B3LYP-D4 in C-PCM water, in PySCF, 7 runs (37 to 49 atoms): 309 to 1,220 s each on 16 vCPUs (AMD EPYC, Intel Xeon).", "vibrations with outer waters by B3LYP-D4 in C-PCM water, in PySCF, 11 runs (37 to 49 atoms): 790 to 2,458 s each on 32 vCPUs (AMD EPYC, Intel Xeon).", "def2-TZVPD single points in PySCF, in three functionals in SMD water, 4 runs (47 to 49 atoms): 696 to 971 s each on 16 vCPUs (AMD EPYC, Intel Xeon).", "single point by B3LYP-D4 in C-PCM water, in PySCF (1 atoms): 13 s on 4 vCPUs (AMD EPYC).", "def2-TZVPD single points in PySCF, in three functionals in SMD water, 3 runs (37 atoms): 606 to 923 s each on 8 vCPUs (AMD EPYC).", "ωB97M-V/def2-QZVPPD single point in SMD water, in PySCF, 4 runs (1 to 13 atoms): 6 to 173 s each on 4 vCPUs (AMD EPYC, Intel Xeon)."]}